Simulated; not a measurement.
{"formula": "Ga3BN4", "space_group": "Cm", "property": "surface energy and band edges", "of": {"face": "(3 1 -3)", "terminations": ["Ga3BN3, with N at 0.20 Å beneath it as cut", "N, with Ga3BN3 at 0.20 Å beneath it as cut"]}, "method": {"name": "r²SCAN on a slab", "program": "dft"}, "notes": ["The cut breaks 11.5 Ga–N (1.86 to 1.99 Å) and 3.8 B–N (1.59 to 1.80 Å) bonds per nm², for the two new faces together.", "The slab's two sides differ, so its energy and stress are their means, and any pair of numbers is in the order of the terminations.", "The slab is bare and stoichiometric. A learned potential (PET-OMat) chose its cut.", "The remaining notes are on the crystal's structure and ground state.", "The gap in r²SCAN is typically 20 to 30% too narrow, by our tests."], "caution": "Some of these results are doubtful; see the notes after them.", "structure": {"cell": {"a": 11.122, "b": 3.045, "c": 5.264, "beta": 117}, "sites": [["Ga", "2a", 0, 0, 0], ["Ga", "2a", 0.2404, 0, 0.5795], ["Ga", "2a", 0.4822, 0, 0.4809], ["B", "2a", 0.7351, 0, 0.0501], ["N", "2a", 0.0517, 0, 0.3894], ["N", "2a", 0.2871, 0, 0.256], ["N", "2a", 0.5748, 0, 0.8993], ["N", "2a", 0.8011, 0, 0.8373]], "relaxed_in": "r²SCAN", "starting_structure": "an ordered model of a disordered alloy, made by putting other elements into a structure from the Materials Project or the Crystallography Open Database and relaxing it with the learned potential PET-OMat", "slab": {"atoms": 88, "thickness_A": 16.7, "surface_cell": {"a": 7.2, "b": 7.27, "gamma": 86.5}}}, "values": {"mean_surface_energy_J_per_m2": null, "ionisation_energy_eV": null, "electron_affinity_eV": null}, "ground_state": {"method": "r²SCAN", "program": "dft", "energy_above_hull_meV_per_atom": 271, "magnetic_order": "none"}, "notes_on_the_results": {"notes": ["As cut, the slab has an electric field inside, from a polar cut or from charge that passes between its sides, and it wasn't relaxed. Another termination of this face needn't have one. Such a field tilts a slab's levels, and makes its energy depend on its thickness. So its figures are unreliable, and none is given as a value.", "The remaining notes are on the crystal's structure and ground state.", "Another structure of this formula, one from the Materials Project in space group P-43m, lies 45 meV per atom below the crystal."], "on_the_method": {"known_error": "None applies, since it gives no value."}}, "run_times": {"this_property": ["The learned potential PET-OMat, first guess at the structure, which DFT may not use (8 atoms): 9 s on 4 vCPUs (Intel Xeon).", "The learned potential PET-OMat, screening and relaxations of candidate slabs, 5 runs (at most 128 atoms): from 76 s (1 face) to 8.0 min (14 faces) on 16 vCPUs, summing to 16 min.", "r²SCAN relaxation in a fixed cell, 5 runs (cell with vacuum): from 28 s (56 atoms, 8 k-points, 5 steps) to 72 s (48 atoms, 49 k-points, 6 steps) on 16 vCPUs (AMD EPYC), summing to 3.6 min.", "r²SCAN single point, 16 runs: from 15 s (32 atoms, 16 k-points, cell with vacuum) to 4.7 min (96 atoms, 60 k-points, cell with vacuum) on 16 vCPUs (AMD EPYC), summing to 20 min.", "r²SCAN single point, 7 runs: from 7 s (8 atoms, 160 k-points) to 37 s (56 atoms, 6 k-points, cell with vacuum) on 4 vCPUs (AMD EPYC), summing to 1.7 min.", "r²SCAN single point with band energies (88 atoms, 12 k-points, bands at 22 k-points, cell with vacuum): 1.7 min on 16 vCPUs (AMD EPYC).", "r²SCAN single point with band energies, 2 runs (8 atoms, bands at 1 k-point): 6 s (108 k-points) and 7 s (135 k-points) on 4 vCPUs (AMD EPYC).", "HSE06 single point (8 atoms, 135 k-points): 15 s on 16 vCPUs (Intel Xeon).", "HSE06 single point, 2 runs (cell with vacuum): 8.5 min (32 atoms, 16 k-points) and 10 min (56 atoms, 6 k-points) on 16 vCPUs (AMD EPYC).", "Together these used 16 vCPU-hours.", "These runs were for 6 cuts of its faces together."]}}